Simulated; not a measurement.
{"formula": "Li2Sb4S7", "space_group": "P-1", "property": "Mössbauer parameters", "of": {"nucleus": "121Sb"}, "method": {"name": "r²SCAN+rVV10", "program": "dft", "known_error": "In our tests its isomer shifts missed 16 measured ones by 0.5 mm/s on average, and its quadrupole couplings missed 83 measured ones of various elements, three of them Sb's, by 10% in the median."}, "notes": ["The parameters are for atoms at rest. Velocities are for the γ ray of 37.13 keV. The coupling is eQVzz, for the ground level's tabulated quadrupole moment Q of −543 mb (Stone, IAEA, INDC(NDS)-0833, 2021). A site's number counts its element's sites in the structure's order.", "The isomer shift is against InSb, from the density at the nucleus by a straight line that is fitted to the measured shifts of 16 sites. In our tests that line put InSb itself at +0.47 mm/s, and not at zero. How well it ranks similar crystals hasn't been tested.", "Spin–orbit coupling is left out, which can move the gradients at and beside Sb. In our tests it moved some heavy elements' by next to nothing, and Bi's in Bi₂Se₃ by over half.", "The remaining notes are on the crystal's structure and ground state.", "The gap in r²SCAN+rVV10 is typically 20 to 30% too narrow, by our tests."], "structure": {"cell": {"a": 6.968, "b": 8.816, "c": 10.225, "alpha": 86.68, "beta": 86.1, "gamma": 79.65}, "sites": [["Li", "2i", 0.1459, 0.3207, 0.3835], ["Li", "2i", 0.1483, 0.8175, 0.8662], ["Sb", "2i", 0.0212, 0.7366, 0.2445], ["Sb", "2i", 0.2696, 0.8868, 0.5395], ["Sb", "2i", 0.39, 0.4764, 0.6953], ["Sb", "2i", 0.4631, 0.9282, 0.1666], ["S", "2i", 0.0369, 0.0746, 0.3286], ["S", "2i", 0.0487, 0.5265, 0.803], ["S", "2i", 0.1881, 0.6304, 0.4467], ["S", "2i", 0.2421, 0.0408, 0.9718], ["S", "2i", 0.295, 0.1912, 0.6249], ["S", "2i", 0.4545, 0.6572, 0.1064], ["S", "2i", 0.468, 0.7442, 0.7301]], "relaxed_in": "r²SCAN+rVV10", "starting_structure": "a guess, made by putting other elements into another crystal's structure, and relaxing or resizing it with learned potentials"}, "values": {"sites": {"Sb1": {"isomer_shift_mm_per_s": -5.45, "quadrupole_coupling_mm_per_s": 8.91, "Vzz_1e21_V_per_m2": -20.3, "asymmetry": 0.2, "Vzz_axis": "at 51° to its shortest bond (to S)"}, "Sb2": {"isomer_shift_mm_per_s": -5.77, "quadrupole_coupling_mm_per_s": 11.29, "Vzz_1e21_V_per_m2": -25.8, "asymmetry": 0.24, "Vzz_axis": "at 21° to its shortest bond (to S)"}, "Sb3": {"isomer_shift_mm_per_s": -6.06, "quadrupole_coupling_mm_per_s": 6.25, "Vzz_1e21_V_per_m2": -14.3, "asymmetry": 0.12, "Vzz_axis": "at 46° to its shortest bond (to S)"}, "Sb4": {"isomer_shift_mm_per_s": -5.39, "quadrupole_coupling_mm_per_s": 8.69, "Vzz_1e21_V_per_m2": -19.8, "asymmetry": 0.5, "Vzz_axis": "at 42° to its shortest bond (to S)"}}, "mean_isomer_shift_mm_per_s": -5.67}, "ground_state": {"method": "r²SCAN+rVV10", "program": "dft", "energy_above_hull_meV_per_atom": 37, "magnetic_order": "none"}, "notes_on_the_results": {"notes": ["By Löwdin's projections, Sb1's valence shell holds 1.83 s and 2.41 p electrons, of which the p orbital along the axis of Vzz holds 0.94 electrons, and the two across it 0.74 each on average; Sb2's valence shell holds 1.84 s and 2.42 p electrons, of which the p orbital along the axis of Vzz holds 0.92 electrons, and the two across it 0.75 each on average; Sb4's valence shell holds 1.83 s and 2.40 p electrons, of which the p orbital along the axis of Vzz holds 0.92 electrons, and the two across it 0.74 each on average. These counts move charge from anions to cations, so they compare only between sites with like neighbours, and to about 0.03 electron. In our tests such counts followed large changes of a gradient, but not always those of about 10%. In a few test crystals an s electron was worth about −19 mm/s of shift, and a p electron +1."]}, "run_times": {"this_property": ["r²SCAN+rVV10 single point with electric field gradients (26 atoms, 72 k-points): 32 s on 16 vCPUs (Intel Xeon).", "r²SCAN+rVV10 single point (26 atoms, 72 k-points): 49 s on 16 vCPUs (Intel Xeon).", "Together these used 22 vCPU-minutes."]}}